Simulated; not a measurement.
{"formula": "NH4FePO4·H2O", "space_group": "Pc", "property": "electric field gradients and quadrupole couplings", "method": {"name": "r²SCAN+U+rVV10 (U = 2.5 eV on Fe)", "program": "dft", "known_error": "In our tests on 74 crystals, none a known magnet or with a U, 83 quadrupole couplings lay typically 10% from the measured ones, but small ones can be far off, and in four salts with nearly degenerate d orbitals Fe's Mössbauer splittings were mostly 1.6 to 3 times too large."}, "notes": ["The gradients are for atoms at rest. Vzz is the tensor's principal value of largest size. A coupling is the size of eQVzz/h, for the isotope's tabulated quadrupole moment Q (Stone, IAEA, INDC(NDS)-0833, 2021). A site's number counts its element's sites in the structure's order.", "The gradients are those of the magnetic state, whose order, uneven filling of the orbitals or slight distortion can give a site a gradient or an asymmetry that the structure's symmetry forbids. Where it makes a site's atoms differ, the largest is given. An NQR line leaves out the hyperfine field of that order, which would split it.", "Our tests had no ²H, and no ¹⁴N in a molecule. Where water or a CH₃, NH₃ or NH₄ group turns, a measured coupling is an average, and can be far smaller.", "The remaining notes are on the crystal's structure and ground state.", "In our tests on oxides, the gap in r²SCAN with a U missed measured ones by 0.5 eV on average, and was about as often too wide as too narrow.", "r²SCAN+U+rVV10 can choose the wrong magnetic order, or give one to a crystal that really has none.", "With a U, an order of the d orbitals can distort a crystal far more than it really does."], "caution": "Some of these results are doubtful; see the notes after them.", "structure": {"cell": {"a": 4.783, "b": 8.753, "c": 7.186, "beta": 128.32}, "sites": [["N", "2a", 0, 0.0298, 0], ["H", "2a", 0.1129, 0.1113, 0.1294], ["H", "2a", 0.1993, 0.0323, 0.5151], ["H", "2a", 0.3421, 0.2915, 0.8522], ["H", "2a", 0.5227, 0.3069, 0.1232], ["H", "2a", 0.8352, 0.0808, 0.8338], ["H", "2a", 0.8423, 0.0421, 0.5157], ["Fe", "2a", 0.8782, 0.4777, 0.0147], ["P", "2a", 0.4434, 0.3018, 0.513], ["O", "2a", 0.1393, 0.3256, 0.5245], ["O", "2a", 0.3616, 0.3711, 0.2849], ["O", "2a", 0.5257, 0.1306, 0.5294], ["O", "2a", 0.5702, 0.2847, 0.0113], ["O", "2a", 0.7869, 0.3891, 0.7205]], "relaxed_in": "r²SCAN+U+rVV10 (U = 2.5 eV on Fe)", "starting_structure": "a calculated one from the Materials Project"}, "values": {"sites": {"N": {"Vzz_1e21_V_per_m2": 1.18, "asymmetry": 0.23, "Vzz_axis": "towards a neighbouring H", "isotope": "14N", "quadrupole_coupling_size_MHz": 0.585, "highest_NQR_line_MHz": 0.473}, "H1": {"Vzz_1e21_V_per_m2": 3.3, "asymmetry": 0.02, "isotope": "2H", "quadrupole_coupling_size_MHz": 0.228, "highest_NQR_line_MHz": 0.172}, "H2": {"Vzz_1e21_V_per_m2": 2.36, "asymmetry": 0.03, "isotope": "2H", "quadrupole_coupling_size_MHz": 0.163, "highest_NQR_line_MHz": 0.124}, "H3": {"Vzz_1e21_V_per_m2": 3.64, "asymmetry": 0.08, "isotope": "2H", "quadrupole_coupling_size_MHz": 0.252, "highest_NQR_line_MHz": 0.194}, "H4": {"Vzz_1e21_V_per_m2": 3.43, "asymmetry": 0.09, "isotope": "2H", "quadrupole_coupling_size_MHz": 0.237, "highest_NQR_line_MHz": 0.183}, "H5": {"Vzz_1e21_V_per_m2": 2.51, "asymmetry": 0.01, "isotope": "2H", "quadrupole_coupling_size_MHz": 0.174, "highest_NQR_line_MHz": 0.131}, "H6": {"Vzz_1e21_V_per_m2": 2.44, "asymmetry": 0.04, "isotope": "2H", "quadrupole_coupling_size_MHz": 0.169, "highest_NQR_line_MHz": 0.128}, "Fe": {"Vzz_1e21_V_per_m2": 18.3, "asymmetry": 0.15}, "P": {"Vzz_1e21_V_per_m2": 1.93, "asymmetry": 0.8}, "O1": {"Vzz_1e21_V_per_m2": 8.46, "asymmetry": 0.19, "isotope": "17O", "quadrupole_coupling_size_MHz": 5.24, "highest_NQR_line_MHz": 1.56}, "O2": {"Vzz_1e21_V_per_m2": 7.96, "asymmetry": 0.23, "isotope": "17O", "quadrupole_coupling_size_MHz": 4.93, "highest_NQR_line_MHz": 1.46}, "O3": {"Vzz_1e21_V_per_m2": 7.71, "asymmetry": 0.09, "isotope": "17O", "quadrupole_coupling_size_MHz": 4.77, "highest_NQR_line_MHz": 1.43}, "O4": {"Vzz_1e21_V_per_m2": -12.1, "asymmetry": 0.9, "isotope": "17O", "quadrupole_coupling_size_MHz": 7.5, "highest_NQR_line_MHz": 2.02}, "O5": {"Vzz_1e21_V_per_m2": 8.2, "asymmetry": 0.58, "isotope": "17O", "quadrupole_coupling_size_MHz": 5.08, "highest_NQR_line_MHz": 1.44}}}, "ground_state": {"method": "r²SCAN+U+rVV10", "program": "dft", "energy_above_hull_meV_per_atom": 0, "magnetic_order": "antiferromagnetic"}, "notes_on_the_results": {"notes": ["By Löwdin's projections, N's p orbital along the axis of Vzz holds 1.39 electrons, and the two across it 1.43 each on average. These counts move charge from anions to cations, so they compare only between sites with like neighbours, and to about 0.03 electron. In our tests an imbalance of under 0.2 electron followed the gradient poorly.", "Where the asymmetry is near 1, Vzz's sign and axis say little.", "The remaining notes are on the crystal's structure and ground state.", "The crystal's relaxation began in space group Pmn2_1 with 28 atoms in the primitive cell, and didn't keep that symmetry.", "The electrons with a U may settle in several states, and this is the lowest that a search found in this cell."]}, "run_times": {"this_property": ["r²SCAN+U+rVV10 single point with electric field gradients (56 atoms, 90 k-points, spin-polarised): 95 s on 16 vCPUs (AMD EPYC).", "r²SCAN+U+rVV10 single point (56 atoms, 90 k-points, spin-polarised): 1.8 min on 16 vCPUs (AMD EPYC).", "Together these used 54 vCPU-minutes."]}}